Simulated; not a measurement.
{"formula": "ErCo2Si2", "space_group": "I4/mmm", "property": "vacancy", "of": {"defect": "Co vacancy", "charge": 0}, "method": {"name": "r²SCAN supercell, relaxed in a fixed cell", "program": "our DFT code", "known_error": "In 25 pure metals the vacancy's energy was 0.3 eV from the measured one on average and up to 1.1 eV off; no alloy or metallic compound was checked, and of magnetic compounds only two oxides, whose O vacancies were 0.3 and 0.9 eV too high."}, "notes": ["It is in a supercell of 60 atoms that repeats every 9.7 Å.", "The 4f electrons of Er are held in the core, so their moments are left out, and their number can't change beside a vacancy.", "In the compound the chemical potential of Co is at most its element's, and wherever it is lower, the vacancy costs less by as much.", "The remaining notes are on the crystal's structure and ground state.", "Er is calculated as trivalent, with its 4f electrons held in the core, so their moment and levels are left out. Its PAW file is pslibrary's, regenerated with an added f projector that was set by agreement with VASP."], "values": {"formation_energy_with_its_atom_put_in_its_element_eV": 1.68, "the_same_with_no_atom_moved_eV": 2.08, "element_as": "ferromagnetic fcc Co (space group Fm-3m, lower in r²SCAN than its usual form)", "change_of_net_moment_without_4f_moments_muB": 0.0}, "structure": {"cell": {"a": 3.828, "c": 9.656}, "sites": [["Er", "2a", 0, 0, 0], ["Co", "4d", 0, 0.5, 0.25], ["Si", "4e", 0, 0, 0.3718]], "relaxed_in": "r²SCAN", "starting_structure": "a measured one from the Crystallography Open Database"}, "ground_state": {"method": "r²SCAN", "program": "our DFT code", "energy_above_hull_meV_per_atom": 0, "magnetic_order_without_4f_moments": "none"}, "notes_on_the_results": {"notes": ["Relaxing moves the nearest atoms: 4 Si by 0.19 Å inwards.", "A learned potential (PET-OMat) gave DFT its first guess, and found no other low minimum by pushing the atoms around this vacancy."]}, "run_times": {"this_property": ["The learned potential PET-OMat, relaxations of a supercell with a vacancy (59 atoms, 1 defect position): 25 s on 16 vCPUs (Intel Xeon).", "Our DFT code, r²SCAN relaxation in a fixed cell, 2 runs (3×3×3 k-mesh, 4 steps): 43 s (59 atoms) and 56 s (60 atoms) on 16 vCPUs (Intel Xeon).", "Our DFT code, r²SCAN single point, 5 runs: from 30 s (5 atoms, 2,160 k-points) to 3.9 min (59 atoms, 180 k-points) on 16 vCPUs (Intel Xeon), summing to 8.5 min.", "Our DFT code, r²SCAN single point (5 atoms, 324 k-points): 10 s on 4 vCPUs (Intel Xeon).", "Together these used 2.8 vCPU-hours.", "Its runs, timed or not, include those on the perfect crystal, but not any shared ones behind its element's energy."]}}